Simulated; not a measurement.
{"series": "Permittivity and gap: perovskite SrMO₃ with 1 Al for M and 1 Ta for M in 8 formula units, in the lowest arrangement found, stress-free", "what_changes": "M", "about": "These values are gathered from the members' own records, and the series may have further members that aren't given here. A pair of members is compared in the methods that have both. The methods disagree on it if two put it in opposite orders, each by more than any stated margin, and it's otherwise too close to tell if one is within that margin. Signs are counted likewise. A percentage is null where the mean size is within the margin. Agreement between methods doesn't show that they're right.", "quantities": [{"quantity": "1000 over the mean static permittivity", "methods_and_checks": [{"for": ["Hf", "Zr"], "about": "DFT in VASP at 0 K, in small ordered cells, from structures that the learned potential PET-MAD proposed. Each functional has its own relaxations. A ferroelectric cell's permittivity is that of one frozen domain. So a dopant or strain that makes it more polar can lower it here, and yet raise it at room temperature, by bringing the Curie point nearer. No such permittivity has a check against measurements. Of the checks against measurements that bear on such cells, r²SCAN+rVV10 passed 2 and missed 1, as the members' records say. It missed the check of changes with doping and alloying. A doped cell is one arrangement in one shape of cell, either of which can decide the sign of a change."}, {"for": ["Ti"], "about": "DFT in VASP at 0 K, in small ordered cells, from structures that the learned potential PET-MAD proposed. Each functional has its own relaxations. A ferroelectric cell's permittivity is that of one frozen domain. So a dopant or strain that makes it more polar can lower it here, and yet raise it at room temperature, by bringing the Curie point nearer. No such permittivity has a check against measurements. Of the checks against measurements that bear on such cells, r²SCAN+rVV10 passed 2 and missed 3, as the members' records say. It missed the check of changes with doping and alloying. A doped cell is one arrangement in one shape of cell, either of which can decide the sign of a change. Undoped SrTiO₃ is slightly ferroelectric here in r²SCAN+rVV10 and PBEsol, but not in the LDA, so a change that undoes this can raise its permittivity. The real crystal isn't polar even when cold, because of its ions' quantum motion, which is left out here."}], "members": [{"member": "Hf", "note": "As the cell repeats, its added Ta and Al atoms form endless rows of sites under 4 Å apart.", "r²SCAN+rVV10": 30.2, "PBEsol": 25.9, "LDA": 27.3}, {"member": "Ti", "note": "As the cell repeats, its added Ta and Al atoms form endless rows of sites under 4 Å apart. By formal charges, its ions' shifts give a polarisation in µC/cm² of 4.8 in r²SCAN+rVV10, 5.9 in PBEsol and 3.5 in the LDA. Its own record lists a doubt.", "r²SCAN+rVV10": 5.6, "LDA": 6.4}, {"member": "Zr", "note": "As the cell repeats, its added Ta and Al atoms form endless rows of sites under 4 Å apart.", "r²SCAN+rVV10": 23.2, "PBEsol": 20.0, "LDA": 21.6}]}, {"quantity": "the permittivity between fields of ±1 MV/cm along the most polarisable axis", "methods_and_checks": [{"for": ["Hf", "Zr"], "about": "DFT in VASP at 0 K, in small ordered cells, from structures that the learned potential PET-MAD proposed. Each functional has its own relaxations. For such cells it has no check against measurements. A doped cell is one arrangement in one shape of cell, either of which can decide the sign of a change."}, {"for": ["Ti"], "about": "DFT in VASP at 0 K, in small ordered cells, from structures that the learned potential PET-MAD proposed. Each functional has its own relaxations. Of the checks against measurements that bear on such cells, r²SCAN+rVV10 passed none and missed 1, as the members' records say. A doped cell is one arrangement in one shape of cell, either of which can decide the sign of a change."}], "members": [{"member": "Hf", "note": "As the cell repeats, its added Ta and Al atoms form endless rows of sites under 4 Å apart.", "r²SCAN+rVV10": 35.7, "PBEsol": 40.7, "LDA": 37.9}, {"member": "Ti", "note": "As the cell repeats, its added Ta and Al atoms form endless rows of sites under 4 Å apart. Its own record lists a doubt.", "r²SCAN+rVV10": 147.0, "LDA": 126.0}, {"member": "Zr", "note": "As the cell repeats, its added Ta and Al atoms form endless rows of sites under 4 Å apart.", "r²SCAN+rVV10": 47.5, "PBEsol": 54.0, "LDA": 48.5}]}, {"quantity": "the gap, in eV", "methods_and_checks": ["DFT in VASP at 0 K, in small ordered cells, from structures that the learned potential PET-MAD proposed. Each functional has its own relaxations, but for the hybrids and any G₀W₀, which are on the r²SCAN+rVV10 structures. Of the checks against measurements that bear on such cells, HSE06 passed 1 and missed none, as the members' records say. A doped cell is one arrangement in one shape of cell, either of which can decide the sign of a change."], "members": [{"member": "Hf", "note": "As the cell repeats, its added Ta and Al atoms form endless rows of sites under 4 Å apart.", "r²SCAN+rVV10": 3.91, "PBEsol": 3.43, "LDA": 3.44, "HSE06": 4.97, "dielectric-dependent hybrid": 5.49}, {"member": "Ti", "note": "As the cell repeats, its added Ta and Al atoms form endless rows of sites under 4 Å apart. Its own record lists a doubt.", "r²SCAN+rVV10": 2.3, "PBEsol": 1.96, "LDA": 1.91, "HSE06": 3.42, "dielectric-dependent hybrid": 3.48}, {"member": "Zr", "note": "As the cell repeats, its added Ta and Al atoms form endless rows of sites under 4 Å apart.", "r²SCAN+rVV10": 3.71, "PBEsol": 3.24, "LDA": 3.27, "HSE06": 4.76, "dielectric-dependent hybrid": 5.21}], "agreement": {"margin": 0.02, "all methods": {"on_each_member's_sign": {"agree": 3, "disagree": 0}, "on_each_pair's_order": {"agree": 3, "disagree": 0}}, "PBEsol against r²SCAN+rVV10": {"on_each_member's_sign": {"agree": 3, "disagree": 0}, "on_each_pair's_order": {"agree": 3, "disagree": 0}, "mean_difference": -0.43, "mean_absolute_difference_as_percent_of_the_mean_size": 13.0, "mean_absolute_difference_in_changes_between_members_as_percent_of_their_mean_size": 8.7}, "LDA against r²SCAN+rVV10": {"on_each_member's_sign": {"agree": 3, "disagree": 0}, "on_each_pair's_order": {"agree": 3, "disagree": 0}, "mean_difference": -0.433, "mean_absolute_difference_as_percent_of_the_mean_size": 13.1, "mean_absolute_difference_in_changes_between_members_as_percent_of_their_mean_size": 5.0}, "HSE06 against r²SCAN+rVV10": {"on_each_member's_sign": {"agree": 3, "disagree": 0}, "on_each_pair's_order": {"agree": 3, "disagree": 0}, "mean_difference": 1.08, "mean_absolute_difference_as_percent_of_the_mean_size": 32.6, "mean_absolute_difference_in_changes_between_members_as_percent_of_their_mean_size": 4.3}, "dielectric-dependent hybrid against r²SCAN+rVV10": {"on_each_member's_sign": {"agree": 3, "disagree": 0}, "on_each_pair's_order": {"agree": 3, "disagree": 0}, "mean_difference": 1.42, "mean_absolute_difference_as_percent_of_the_mean_size": 42.9, "mean_absolute_difference_in_changes_between_members_as_percent_of_their_mean_size": 24.8}}}]}